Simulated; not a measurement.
{"material": "amorphous SiO₂/largely crystalline HfO₂ with an oxide layer of 50% Ba and 50% Mg, at 10.9×10¹⁴ cations/cm²", "family": "thinner and thicker dipole layers between amorphous silica and largely crystalline hafnia", "design": {"dopant": "Ba", "codopant": "Mg", "share": 50, "cations": 12}, "added_cations_1e14_per_cm2": {"Ba": 5.44, "Mg": 5.44}, "method": "Learned potentials made this structure. NEP89 quenched the two films, and PET-MAD relaxed them, and then, with every mass set to 25 u, melted the middle of the stack at 5000 K, held it at 3200 K for 4.5 ps, cooled it to 1400 K in 9 ps and then to 100 K, and relaxed it. r²SCAN at 500 eV (PAW, Γ point, dipole correction) then relaxed it for up to 12 steps, towards 0.12 eV/Å. Atoms tagged 0 stayed where the potentials put them, and those tagged 2 moved as one body. The undoped stacks' and crystalline oxides' values were calculated beforehand in the DFT code, with the same PAW files. A threshold shift is the vacuum step of a blank, which is the same stack with a layer of HfO₂, less this stack's. The blank's layer has as many cations as this one. What HSE06 adds to the blank is taken from a blank with eight. No cell was tested for whether bonds still join the silica to the hafnia.", "check_against_measurements": "At this dose the method failed its check. With La, Al and Y, mean shifts from the blank were 0.37 V off, where predicting no shift gives 0.29, though the three came out in the measured order. From the stack with no layer, which wasn't the check's zero, they were 0.20 V off. The measured values were interpolated or scaled from other doses, and the other elements and quantities are unchecked at this one. No measured shift was compared for Ba. Measured with Mg alone, in other stacks: −0.2 V (Ritzenthaler et al., ICICDT 2015) and −0.5 V (Sato et al., VLSI Symposium 2008), both at unknown doses.", "limits": "There is no silicon channel, gate metal or fixed charge, and the layer was put at the interface by hand. The potentials have no explicit long-range electrostatics. PET-MAD's energies favour large dipoles more than r²SCAN's do, so it probably exaggerates differences between layers. The slab's free faces can set its gap. The melt's height is fixed by an assumed volume for each oxide, which the added thickness mostly repeats.", "note": "This is one small glass. Its step scatters from glass to glass by 0.6 to 1.2 V, depending on the layer, so only the mean of many is a prediction. A state's shares are as the DFT code divides it among the atoms, and another division would give other shares.", "zero_of_the_shifts": "The blank only adds HfO₂ to HfO₂, which should shift nothing, yet its vacuum step lies 0.41 ± 0.05 V from that of the stack with no layer, for an unknown cause. So the zero of these shifts is unsure by about that much, and those from the blank were mostly more negative than the measured ones.", "threshold_shift_of_all_cells_V": {"mean": -1.386, "standard_error": 0.094, "cells": 127, "mean_from_the_stack_with_no_layer": -0.976}, "r2SCAN": {"vacuum_step_hafnia_less_silica_eV": -0.253, "slab_gap_eV": 4.1, "highest_filled_state_shares": {"Si": 0.0, "O": 0.95, "Hf": 0.03, "Ba": 0.01, "Mg": 0.01}, "lowest_empty_state_shares": {"Si": 0.15, "O": 0.57, "Hf": 0.02, "Ba": 0.22, "Mg": 0.04}, "threshold_shift_V": -1.471, "largest_force_left_eV_per_angstrom": 0.439, "dopants": {"Ba": {"effective_coordination_number": 5.89, "oxygen_bond_angstrom": 2.693, "share_of_its_oxygens_on_Si": 0.54, "share_of_its_oxygens_on_Hf": 0.5}, "Mg": {"effective_coordination_number": 4.35, "oxygen_bond_angstrom": 2.016, "share_of_its_oxygens_on_Si": 0.29, "share_of_its_oxygens_on_Hf": 0.75}}, "Si_O_Si_bridges": 43, "oxygens_on_one_Si": 10, "O_O_bonds": 0}, "structure_from_the_learned_potentials": {"cell_angstrom": [10.5, 10.5, 30.0], "elements": "Si Si O O Si O O Si O Si Si Si O O O O Si Si O O O O Si O O O O O Si O Si O O O O O Si O Si O Si O O O O O O O O O Si O Si Si Si Si O Si O O O O O Si Si O O O O O O Si O O O O O O Hf O O O O O Hf O O Hf O Hf O O Hf O O O Hf Hf O Hf Hf O O Hf O O O O Hf Hf O Hf Hf Hf O O O O Hf O O O O O O O Hf O Hf Hf O O Hf O O O O Hf Hf Hf O Hf O O Ba Ba O Ba O O O Ba Mg O O O O Mg O Mg O Mg Ba Mg Mg Ba O O", "tags": "100111101110010111010010101001011010100111000111111010001110000100111010112212212112222221111121121222211212222121211112221111112122212121211122111111111111111111111111", "positions_angstrom": [[6.609, 3.873, 15.686], [10.06, 7.42, 6.382], [2.42, 7.739, 7.521], [3.907, 7.609, 9.644], [2.829, 2.456, 11.909], [0.567, 3.502, 9.496], [6.245, 6.094, 9.906], [6.4, 3.985, 6.929], [6.017, 0.1, 10.974], [5.552, 2.468, 13.089], [8.239, 2.595, 11.421], [7.18, 6.887, 6.076], [9.618, 8.591, 7.434], [7.038, 2.393, 12.499], [2.889, 2.609, 8.445], [1.474, 9.888, 13.292], [0.834, 4.46, 10.78], [7.527, 5.105, 9.544], [6.654, 5.325, 5.986], [0.884, 6.071, 10.347], [2.307, 5.9, 5.725], [6.117, 7.909, 5.345], [4.63, 6.241, 10.238], [0.992, 3.598, 6.919], [4.176, 4.693, 9.929], [8.722, 7.001, 5.516], [1.517, 9.636, 10.596], [6.251, 1.048, 8.493], [8.091, 9.01, 7.799], [5.675, 3.453, 16.97], [3.432, 8.661, 8.371], [3.851, 9.847, 12.059], [4.435, 2.835, 11.966], [0.709, 1.144, 8.366], [7.702, 3.993, 10.727], [4.889, 4.062, 7.498], [9.866, 6.291, 10.991], [2.571, 5.163, 8.199], [4.986, 8.916, 5.97], [2.512, 7.73, 12.388], [1.841, 0.381, 9.516], [2.441, 1.442, 10.632], [0.806, 8.001, 5.478], [0.138, 6.085, 7.143], [6.625, 2.439, 6.348], [6.412, 9.115, 13.085], [8.134, 1.417, 10.278], [9.442, 7.395, 12.054], [10.017, 4.79, 11.744], [8.785, 6.111, 9.759], [3.583, 6.709, 13.164], [2.778, 10.134, 8.364], [2.313, 9.303, 12.051], [1.266, 2.675, 8.254], [3.678, 4.028, 8.565], [6.469, 0.862, 6.868], [4.513, 6.225, 11.858], [5.404, 10.16, 12.421], [9.57, 2.214, 12.193], [7.447, 4.266, 8.128], [7.717, 10.283, 6.812], [4.834, 8.659, 7.577], [3.55, 8.438, 5.284], [7.011, 0.4, 9.753], [1.484, 5.181, 6.973], [7.299, 7.582, 7.562], [2.051, 3.857, 11.621], [7.804, 9.53, 9.318], [2.434, 1.909, 13.348], [5.354, 0.035, 5.943], [4.832, 7.11, 14.126], [2.321, 7.546, 5.906], [4.957, 0.494, 17.562], [2.542, 0.813, 16.565], [3.445, 4.342, 24.665], [5.89, 7.836, 24.713], [7.625, 9.372, 18.863], [6.21, 6.084, 22.901], [7.327, 0.836, 23.181], [7.487, 8.221, 15.935], [3.489, 6.081, 22.704], [9.498, 10.183, 15.003], [5.291, 9.876, 19.955], [8.744, 9.584, 22.704], [7.328, 4.336, 23.187], [8.698, 7.837, 24.661], [3.444, 0.837, 24.656], [2.079, 7.834, 23.182], [5.886, 0.832, 24.706], [0.756, 7.89, 18.36], [7.418, 4.329, 21.069], [7.642, 0.865, 20.911], [0.954, 0.866, 18.384], [10.332, 9.717, 17.899], [8.692, 0.838, 24.657], [4.43, 4.654, 19.861], [8.652, 9.661, 16.68], [9.992, 6.084, 24.29], [2.184, 7.903, 21.124], [2.079, 4.336, 23.187], [4.744, 9.582, 24.284], [6.209, 2.586, 22.898], [0.964, 9.585, 22.902], [6.166, 7.99, 19.334], [5.086, 2.241, 19.465], [5.889, 4.331, 24.716], [5.023, 8.073, 17.633], [8.738, 2.59, 22.704], [4.741, 6.083, 24.292], [2.076, 0.836, 23.185], [3.488, 2.592, 22.706], [8.669, 6.088, 20.505], [7.33, 7.834, 23.186], [3.468, 2.749, 20.585], [0.96, 6.084, 22.895], [2.709, 0.849, 21.076], [9.907, 7.613, 19.95], [2.308, 9.642, 18.893], [8.873, 2.64, 20.578], [8.696, 4.342, 24.662], [3.492, 9.582, 22.7], [0.959, 2.585, 22.895], [2.206, 4.291, 21.088], [2.435, 2.345, 18.869], [7.437, 7.771, 21.067], [9.774, 4.445, 20.064], [3.436, 9.456, 20.625], [7.552, 0.705, 17.112], [9.991, 9.584, 24.291], [3.167, 6.084, 20.532], [0.64, 7.832, 24.712], [0.635, 0.836, 24.714], [4.741, 2.585, 24.291], [2.84, 3.649, 16.506], [0.639, 4.332, 24.712], [4.581, 7.528, 20.443], [3.448, 7.835, 24.655], [6.518, 0.739, 18.961], [9.99, 2.585, 24.289], [3.611, 9.461, 17.08], [2.073, 8.106, 16.715], [3.883, 2.281, 17.399], [6.215, 9.583, 22.893], [8.738, 6.086, 22.704], [0.699, 7.592, 14.634], [0.826, 4.374, 18.022], [5.221, 0.921, 13.501], [3.977, 5.875, 16.374], [6.818, 5.488, 15.684], [10.424, 2.05, 17.172], [8.089, 3.247, 15.6], [6.987, 6.18, 13.054], [6.245, 4.039, 19.397], [9.953, 6.951, 17.115], [4.106, 9.524, 15.187], [2.085, 6.397, 18.868], [10.331, 1.417, 19.925], [2.974, 0.383, 14.427], [7.313, 6.208, 18.853], [7.943, 6.569, 16.931], [7.697, 2.651, 18.925], [8.514, 2.321, 17.2], [9.152, 9.993, 12.484], [5.8, 8.625, 14.96], [8.674, 9.381, 20.639], [0.148, 2.317, 14.527], [5.66, 3.522, 14.324], [2.596, 5.846, 14.064]]}, "structure_after_r2SCAN": {"cell_angstrom": [10.5, 10.5, 30.0], "elements": "Si Si O O Si O O Si O Si Si Si O O O O Si Si O O O O Si O O O O O Si O Si O O O O O Si O Si O Si O O O O O O O O O Si O Si Si Si Si O Si O O O O O Si Si O O O O O O Si O O O O O O Hf O O O O O Hf O O Hf O Hf O O Hf O O O Hf Hf O Hf Hf O O Hf O O O O Hf Hf O Hf Hf Hf O O O O Hf O O O O O O O Hf O Hf Hf O O Hf O O O O Hf Hf Hf O Hf O O Ba Ba O Ba O O O Ba Mg O O O O Mg O Mg O Mg Ba Mg Mg Ba O O", "tags": "100111101110010111010010101001011010100111000111111010001110000100111010112212212112222221111121121222211212222121211112221111112122212121211122111111111111111111111111", "positions_angstrom": [[6.014, 3.826, 15.534], [10.06, 7.42, 6.382], [2.42, 7.739, 7.521], [3.873, 7.608, 9.623], [2.668, 2.375, 11.765], [0.481, 3.509, 9.428], [6.179, 6.118, 9.902], [6.4, 3.985, 6.929], [5.898, -0.078, 10.902], [5.315, 2.308, 12.964], [8.069, 2.647, 11.477], [7.18, 6.887, 6.076], [9.618, 8.591, 7.434], [6.838, 2.43, 12.498], [2.889, 2.609, 8.445], [1.137, 9.821, 12.994], [0.768, 4.504, 10.675], [7.462, 5.121, 9.548], [6.654, 5.325, 5.986], [0.807, 6.094, 10.205], [2.307, 5.9, 5.725], [6.117, 7.909, 5.345], [4.562, 6.232, 10.224], [0.992, 3.598, 6.919], [4.176, 4.664, 9.924], [8.722, 7.001, 5.516], [1.304, 9.518, 10.383], [6.251, 1.048, 8.493], [8.091, 9.01, 7.799], [5.066, 3.402, 16.814], [3.432, 8.661, 8.371], [3.589, 9.755, 11.78], [4.274, 2.626, 11.753], [0.709, 1.144, 8.366], [7.599, 4.034, 10.741], [4.889, 4.062, 7.498], [9.807, 6.348, 10.906], [2.571, 5.163, 8.199], [4.986, 8.916, 5.97], [2.194, 7.626, 12.227], [1.72, 0.302, 9.434], [2.22, 1.367, 10.553], [0.806, 8.001, 5.478], [0.138, 6.085, 7.143], [6.625, 2.439, 6.348], [5.942, 8.843, 13.012], [7.982, 1.421, 10.369], [9.392, 7.477, 11.928], [10.004, 4.862, 11.696], [8.727, 6.114, 9.692], [3.173, 6.545, 13.024], [2.778, 10.134, 8.364], [2.066, 9.19, 11.851], [1.266, 2.675, 8.254], [3.678, 4.028, 8.565], [6.469, 0.862, 6.868], [4.287, 6.193, 11.816], [5.12, 9.99, 12.288], [9.415, 2.36, 12.248], [7.447, 4.266, 8.128], [7.717, 10.283, 6.812], [4.834, 8.659, 7.577], [3.55, 8.438, 5.284], [6.938, 0.359, 9.772], [1.484, 5.181, 6.973], [7.299, 7.582, 7.562], [1.973, 3.828, 11.481], [7.813, 9.546, 9.307], [2.199, 1.892, 13.202], [5.354, 0.035, 5.943], [4.246, 6.971, 14.129], [2.321, 7.546, 5.906], [4.42, 0.44, 17.08], [1.945, 0.664, 16.296], [2.737, 4.157, 24.255], [5.183, 7.651, 24.302], [7.022, 9.21, 18.464], [5.502, 5.899, 22.49], [6.619, 0.651, 22.77], [6.977, 7.94, 15.632], [2.782, 5.896, 22.294], [9.201, 9.561, 14.786], [4.629, 9.711, 19.445], [8.036, 9.399, 22.293], [6.62, 4.15, 22.776], [7.99, 7.652, 24.251], [2.736, 0.652, 24.245], [1.371, 7.648, 22.772], [5.178, 0.647, 24.295], [0.181, 7.698, 18.102], [6.694, 4.127, 20.638], [7.012, 0.674, 20.482], [0.364, 0.721, 17.902], [9.745, 9.53, 17.66], [7.984, 0.653, 24.247], [3.75, 4.463, 19.382], [8.118, 9.369, 16.386], [9.284, 5.899, 23.879], [1.518, 7.725, 20.681], [1.371, 4.15, 22.776], [4.036, 9.397, 23.874], [5.501, 2.401, 22.488], [0.256, 9.4, 22.492], [5.544, 7.841, 18.907], [4.488, 2.037, 19.13], [5.182, 4.146, 24.306], [4.551, 8.017, 17.1], [8.03, 2.404, 22.294], [4.033, 5.898, 23.882], [1.368, 0.651, 22.774], [2.781, 2.407, 22.296], [7.954, 5.913, 20.15], [6.622, 7.649, 22.776], [2.846, 2.551, 20.21], [0.252, 5.899, 22.485], [2.034, 0.664, 20.678], [9.233, 7.409, 19.6], [1.726, 9.5, 18.521], [8.175, 2.472, 20.173], [7.988, 4.157, 24.252], [2.784, 9.397, 22.29], [0.251, 2.4, 22.485], [1.554, 4.098, 20.669], [1.848, 2.167, 18.497], [6.728, 7.621, 20.662], [9.093, 4.308, 19.806], [2.808, 9.283, 20.231], [7.049, 0.482, 16.623], [9.283, 9.399, 23.881], [2.535, 5.882, 20.144], [-0.067, 7.647, 24.302], [-0.073, 0.651, 24.303], [4.033, 2.4, 23.881], [2.223, 3.489, 16.136], [-0.069, 4.147, 24.302], [3.917, 7.349, 19.936], [2.74, 7.65, 24.244], [5.947, 0.585, 18.487], [9.282, 2.4, 23.879], [3.028, 9.341, 16.771], [1.546, 7.948, 16.463], [3.312, 2.169, 17.082], [5.507, 9.398, 22.482], [8.03, 5.901, 22.293], [0.251, 7.59, 14.374], [0.139, 4.111, 17.912], [5.068, 0.754, 13.327], [3.375, 5.742, 16.264], [6.078, 5.432, 15.5], [9.976, 1.896, 16.612], [7.548, 3.377, 15.49], [6.66, 6.398, 13.12], [5.586, 3.837, 18.916], [9.427, 6.738, 16.816], [3.463, 9.447, 14.87], [1.467, 6.157, 18.478], [9.715, 1.474, 19.372], [2.251, 0.311, 14.305], [6.653, 6.041, 18.48], [7.415, 6.316, 16.652], [7.109, 2.441, 18.455], [8.072, 2.074, 16.725], [9.069, 10.161, 12.402], [5.178, 8.486, 14.96], [8.008, 9.191, 20.256], [0.416, 3.383, 14.186], [5.129, 3.303, 14.222], [2.096, 5.592, 13.737]]}, "run_times": ["melt and quench of 2 cells with the learned potential PET-MAD, 64 runs (168 atoms): 2,081 to 5,093 s each on 4 vCPUs (AMD EPYC, Intel Xeon).", "r²SCAN relaxation, 127 runs (168 atoms): 87 to 958 s each on 16 vCPUs (AMD EPYC, Intel Xeon).", "HSE06 single point, 4 runs (168 atoms): 447 to 773 s each on 16 vCPUs (AMD EPYC, Intel Xeon)."]}